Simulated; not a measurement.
{"formula": "Pt6AlGe", "space_group": "P4/mmm", "property": "electric field gradients and quadrupole couplings", "method": {"name": "r²SCAN", "program": "dft", "known_error": "These runs use's own PAW data, which differ from the ground state's."}, "notes": ["The gradients are for atoms at rest. Vzz is the tensor's principal value of largest size. A coupling is the size of eQVzz/h, for the isotope's tabulated quadrupole moment Q (Stone, IAEA, INDC(NDS)-0833, 2021). A site's number counts its element's sites in the structure's order.", "Spin–orbit coupling is left out, which can move the gradients at and beside Pt. In our tests it moved some heavy elements' by next to nothing, and Bi's in Bi₂Se₃ by over half."], "caution": "Some of these results are doubtful; see the notes after them.", "values": {"sites": {"Pt1": {"Vzz_1e21_V_per_m2": -8.37, "asymmetry": 0.0, "Vzz_axis": "along c"}, "Pt2": {"Vzz_1e21_V_per_m2": -22.3, "asymmetry": 0.0, "Vzz_axis": "along c"}, "Pt3": {"Vzz_1e21_V_per_m2": -15.3, "asymmetry": 0.01, "Vzz_axis": "at right angles to c"}, "Al": {"Vzz_1e21_V_per_m2": -0.15, "asymmetry": 0.0, "isotope": "27Al", "quadrupole_coupling_size_MHz": 0.523, "highest_NQR_line_MHz": 0.157}, "Ge": {"Vzz_1e21_V_per_m2": 0.89, "asymmetry": 0.0, "isotope": "73Ge", "quadrupole_coupling_size_MHz": 4.23, "highest_NQR_line_MHz": 0.705}}}, "structure": {"cell": {"a": 3.903, "c": 7.851}, "sites": [["Pt", "1a", 0, 0, 0], ["Pt", "1b", 0, 0, 0.5], ["Pt", "4i", 0, 0.5, 0.2451], ["Al", "1c", 0.5, 0.5, 0], ["Ge", "1d", 0.5, 0.5, 0.5]], "relaxed_in": "r²SCAN", "starting_structure": "a guess, made by putting other elements into another crystal's structure, and relaxing or resizing it with learned potentials"}, "ground_state": {"method": "r²SCAN", "program": "dft", "energy_above_hull_meV_per_atom": 40, "magnetic_order": "none"}, "notes_on_the_results": {"notes": ["By Löwdin's projections in the DFT code, Pt1's d orbitals hold 8.96 electrons, and dxy + dx²−y² − (dxz + dyz)/2 − dz² is +0.06, with z along the axis of Vzz; Pt2's d orbitals hold 9.00 electrons, and dxy + dx²−y² − (dxz + dyz)/2 − dz² is +0.02, with z along the axis of Vzz; Pt3's d orbitals hold 8.98 electrons, and dxy + dx²−y² − (dxz + dyz)/2 − dz² is +0.04, with z along the axis of Vzz. These counts move charge from anions to cations, so they compare only between sites with like neighbours, and to about 0.03 electron. A positive imbalance makes Vzz more positive, but uneven p orbitals, which aren't counted, often outweigh it.", "The gradient at Pt1, Pt2 and Pt3 is what is left of large parts that cancel.", "At Al and Ge, a coarser mesh of k-points may change the gradient by up to a quarter, or by 0.04 × 10²¹ V/m² where it is small.", "We haven't compared a gradient at Pt1, Pt2 and Pt3 with measurement, so the known error doesn't cover it.", "The remaining notes are on the crystal's structure and ground state.", "Another structure of this formula, one built by analogy with a form of Pt₆GaGe, in space group I-42m, lies 30 meV per atom below the crystal."]}, "run_times": {"this_property": ["r²SCAN single point with electric field gradients (8 atoms, 3,150 k-points): 50 s on 4 vCPUs (Intel Xeon).", "r²SCAN single point with electric field gradients on a coarser k-mesh as a check (8 atoms, 1,536 k-points): 63 s on 4 vCPUs (Intel Xeon).", "r²SCAN single point (8 atoms, 810 k-points): 31 s on 4 vCPUs (Intel Xeon).", "Together these used 9.6 vCPU-minutes."]}}